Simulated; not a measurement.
{"material": "WSi₂ on diamond(001)", "family": "contacts to diamond", "design": {"semiconductor": "diamond", "face": "(001)", "contact": "WSi2", "termination": null}, "name": "WSi₂ on diamond(001)", "semiconductor": "diamond", "semiconductor_face": "(001)", "contact": "WSi2", "contact_structure": "MoSi₂ type", "contact_space_group": "I4/mmm", "spin": "none, so any magnetic order is left out", "terminating_element": null, "segregated_element": null, "method": "Periodic cells of alternating semiconductor and contact, each with two interfaces and its own orientation of the contact, which takes the strain. The learned potential PET-MAD chose each cell's endings and arrangement. Our DFT code then relaxed all but the semiconductor's middle in r²SCAN (PAW, 480 eV). A barrier joins r²SCAN's Fermi level to the bulk's HSE06 band edges through the electrostatic potential in that middle, with spin–orbit coupling in the valence edge. It and the interface energy are means of the cell's two interfaces. The interface energy is against the bulk semiconductor and the strained contact, whose strain energy is the learned potential's, at the chemical potentials given, which are in the middle of any range that is left free, and against the pure element for any added atoms. That with no reservoir has each cell at the potentials that favour it least, of those that the two crystals allow. A relaxation has settled once its forces are under 0.12 eV/Å and the next step promises under 0.03 eV, or once they are under 0.35 eV/Å and two steps have gained under 0.03 eV.", "check_against_measurements": {"summary": "This method failed its comparison with measurements on such contacts. Against published hole barriers of 38 contacts on bare or terminated diamond, it was 0.62 eV off (root mean square), and 0.31 eV too high on average. The difference between two contacts or terminations was 0.66 eV off, which ties with the 0.67 eV of predicting none. Compounds and interface energies are unchecked. That comparison came before terminated faces were made to keep their order, and a rerun of most of those cases was no better. The calculated gap is 5.30 eV, against a measured 5.47 (as quoted by Baumann and Nemanich, Journal of Applied Physics 83, 2072, 1998). So these values are this method's, and aren't known to be a real contact's.", "properties": {}}, "notes": ["with one cell, the barrier is that of the arrangement found, and another search could give a different one", "every interface is clean and at 0 K; the search lets the outer 3 to 4 Å of each crystal mix, which for a reactive metal can take up most or all of the contact, as that may be only 11 Å thick", "the search is short and can miss the lowest arrangement, and the barriers have no image lowering or band bending", "the k-mesh is shifted to leave out the zone's centre, so states at a band's very edge aren't sampled; a negative barrier means that the Fermi level lies in the band, and its size is rough", "VASP supplied the band edges' small steps from the k-mesh to the true extrema, and the spin–orbit shift"], "caution": "Some of these results are doubtful; see the notes after them.", "electron_barrier_eV": 4.41, "hole_barrier_eV": 0.89, "hse06_band_gap_eV": 5.3, "interface_energy_J_per_m2": 4.41, "interface_energy_with_no_reservoir_J_per_m2": 4.49, "values_are": "means over the cells", "cells_without_a_result": 0, "barrier_standard_error_eV": 0.32, "barrier_standard_error_is": "from the difference between a cell's two interfaces", "chemical_potentials_against_the_elements_eV": {"C": 0.0, "W": -0.47, "Si": -0.23}, "cells": [{"contact_face": "(001)", "contact_strains_percent": [-0.8, -0.8], "area_angstrom2": 50.7, "formula": "C157Si32W15", "electron_barrier_eV": 4.41, "hole_barrier_eV": 0.89, "interface_energy_J_per_m2": 4.41, "rough_electron_barriers_at_the_semiconductors_upper_and_lower_faces_from_the_field_in_its_middle_eV": [4.08, 4.73], "k_mesh": [4, 4, 1], "largest_force_eV_per_angstrom": 0.189, "relaxation_settled": true, "thickest_mixed_layer_angstrom": 0.0, "contact_atoms": 47, "contact_atoms_over_3.6_angstrom_from_the_semiconductors": 27, "structure_from_the_learned_potential": {"lattice_angstrom": [[5.035, 5.035, 0.0], [-5.035, 5.035, 0.0], [-2.862, -1.066, 30.695]], "species": ["W", "W", "W", "W", "W", "Si", "Si", "Si", "Si", "Si", "Si", "C", "C", "C", "C", "C", "C", "C", "C", "C", "C", "C", "C", "C", "C", "C", "C", "C", "C", "C", "C", "C", "C", "C", "C", "C", "C", "C", "C", "C", "C", "C", "C", "C", "C", "C", "C", "C", "C", "C", "C", "C", "C", "C", "C", "C", "C", "C", "C", "C", "C", "C", "C", "C", "C", "C", "C", "C", "C", "C", "C", "C", "C", "C", "C", "C", "C", "C", "C", "C", "C", "C", "C", "C", "C", "C", "C", "C", "C", "C", "C", "C", "C", "C", "C", "C", "C", "C", "C", "C", "C", "C", "C", "C", "C", "C", "C", "C", "C", "C", "C", "C", "C", "C", "C", "C", "C", "C", "C", "C", "C", "C", "C", "C", "C", "C", "C", "C", "C", "C", "C", "C", "C", "C", "C", "C", "C", "C", "C", "C", "C", "C", "C", "C", "C", "C", "C", "C", "C", "C", "C", "C", "C", "C", "C", "C", "C", "C", "C", "C", "C", "C", "C", "C", "C", "C", "C", "Si", "C", "Si", "Si", "Si", "Si", "Si", "W", "W", "W", "W", "W", "Si", "Si", "Si", "Si", "Si", "Si", "Si", "Si", "Si", "Si", "W", "W", "W", "W", "W", "Si", "Si", "Si", "Si", "Si", "Si", "Si", "Si", "Si", "Si"], "cartesian_positions_angstrom": [[0.289, 6.975, -10.723], [-0.733, 3.922, -10.653], [2.341, 2.883, -10.697], [3.325, 5.92, -10.62], [-3.736, 4.951, -10.58], [1.3, 4.822, -9.574], [-1.571, 5.952, -9.502], [-0.775, 8.961, -9.43], [-1.257, 2.423, -8.48], [1.59, 2.167, -8.35], [0.934, 7.13, -8.304], [-3.744, 5.256, -8.097], [3.781, 5.145, -8.081], [-1.255, 5.001, -7.986], [1.238, 5.228, -7.864], [0.014, 0.079, -7.211], [-2.526, 5.0, -7.181], [2.418, 7.547, -7.177], [0.103, 2.528, -7.171], [2.547, 5.068, -7.144], [-0.026, 5.033, -7.099], [-2.099, 7.524, -7.028], [-0.422, 7.536, -7.021], [-2.562, 3.756, -6.282], [0.012, 3.759, -6.254], [0.025, 1.29, -6.256], [-0.053, 8.831, -6.26], [2.524, 6.314, -6.237], [2.579, 3.783, -6.233], [-2.442, 6.278, -6.187], [-0.073, 6.291, -6.156], [1.233, 8.807, -5.373], [1.275, 3.764, -5.362], [-1.269, 3.752, -5.358], [-1.253, 1.278, -5.346], [-3.757, 6.303, -5.354], [1.255, 6.3, -5.338], [3.783, 3.828, -5.306], [-1.262, 6.251, -5.249], [-3.78, 5.035, -4.466], [1.269, 2.521, -4.454], [1.263, 5.03, -4.459], [1.251, 7.556, -4.459], [-1.261, 2.516, -4.458], [3.781, 5.054, -4.438], [-1.258, 7.561, -4.425], [-1.266, 5.004, -4.425], [0.0, 0.0, -3.561], [0.0, 2.518, -3.561], [-2.518, 2.518, -3.561], [-2.518, 5.036, -3.561], [2.518, 2.518, -3.561], [2.518, 5.036, -3.561], [0.0, 5.036, -3.561], [0.0, 7.553, -3.561], [0.0, 1.259, -2.67], [0.0, 3.777, -2.67], [-2.518, 3.777, -2.67], [-2.518, 6.294, -2.67], [2.518, 3.777, -2.67], [2.518, 6.294, -2.67], [0.0, 6.294, -2.67], [0.0, 8.812, -2.67], [-3.777, 3.777, -1.78], [1.259, 1.259, -1.78], [-1.259, 1.259, -1.78], [-1.259, 3.777, -1.78], [-1.259, 6.294, -1.78], [3.777, 3.777, -1.78], [1.259, 3.777, -1.78], [1.259, 6.294, -1.78], [-3.777, 5.036, -0.89], [1.259, 2.518, -0.89], [-1.259, 2.518, -0.89], [-1.259, 5.036, -0.89], [-1.259, 7.553, -0.89], [3.777, 5.036, -0.89], [1.259, 5.036, -0.89], [1.259, 7.553, -0.89], [-2.518, 2.518, 0.0], [-2.518, 5.036, 0.0], [0.0, 0.0, 0.0], [0.0, 2.518, 0.0], [0.0, 5.036, 0.0], [0.0, 7.553, 0.0], [2.518, 2.518, 0.0], [2.518, 5.036, 0.0], [-2.518, 3.777, 0.89], [-2.518, 6.294, 0.89], [0.0, 1.259, 0.89], [0.0, 3.777, 0.89], [0.0, 6.294, 0.89], [0.0, 8.812, 0.89], [2.518, 3.777, 0.89], [2.518, 6.294, 0.89], [-1.259, 1.259, 1.78], [-1.259, 3.777, 1.78], [-3.777, 3.777, 1.78], [1.259, 1.259, 1.78], [1.259, 3.777, 1.78], [1.259, 6.294, 1.78], [-1.259, 6.294, 1.78], [3.777, 3.777, 1.78], [-1.259, 2.518, 2.67], [-1.259, 5.036, 2.67], [-3.777, 5.036, 2.67], [1.259, 2.518, 2.67], [1.259, 5.036, 2.67], [1.259, 7.553, 2.67], [-1.259, 7.553, 2.67], [3.777, 5.036, 2.67], [0.0, 0.0, 3.561], [0.0, 2.518, 3.561], [-2.518, 2.518, 3.561], [-2.518, 5.036, 3.561], [2.518, 2.518, 3.561], [2.518, 5.036, 3.561], [0.0, 5.036, 3.561], [0.0, 7.553, 3.561], [-0.006, 6.281, 4.444], [-0.002, 3.789, 4.443], [-2.518, 3.791, 4.444], [2.516, 3.784, 4.447], [0.003, 8.825, 4.446], [-2.523, 6.283, 4.451], [2.525, 6.281, 4.441], [-0.003, 1.25, 4.451], [3.771, 3.78, 5.334], [-3.771, 3.794, 5.331], [1.254, 3.794, 5.338], [1.259, 6.276, 5.327], [-1.255, 3.796, 5.335], [3.776, 6.287, 5.337], [-1.264, 6.277, 5.343], [-3.778, 6.286, 5.347], [1.259, 7.557, 6.15], [-1.272, 7.541, 6.178], [-1.253, 2.532, 6.168], [1.257, 2.527, 6.191], [3.765, 5.033, 6.258], [-3.768, 5.039, 6.271], [1.248, 5.031, 6.282], [-1.254, 5.033, 6.295], [0.001, 7.548, 6.992], [-2.516, 2.532, 7.004], [-0.003, 2.525, 7.044], [-2.528, 7.533, 7.055], [-5.034, 5.041, 7.158], [2.494, 5.028, 7.191], [-2.502, 5.03, 7.226], [-0.001, 5.036, 7.239], [-0.01, 8.74, 7.948], [2.511, 6.394, 7.955], [-0.015, 1.34, 7.978], [0.01, 6.408, 8.015], [-2.523, 3.683, 8.022], [2.507, 3.686, 8.034], [-2.513, 6.368, 8.086], [-0.007, 3.676, 8.101], [-1.247, 8.394, 8.705], [-1.278, 1.616, 8.774], [1.229, 8.415, 8.79], [1.271, 6.747, 8.8], [-1.21, 6.819, 8.88], [1.212, 1.642, 8.885], [-1.297, 3.299, 8.912], [1.273, 3.275, 8.914], [3.91, 5.599, 10.341], [0.94, 1.053, 10.349], [-4.087, 4.197, 10.464], [1.514, 6.148, 10.56], [1.438, 3.344, 10.798], [-0.889, 6.744, 10.79], [-1.464, 3.728, 10.85], [-2.628, 5.838, 12.201], [3.494, 3.837, 12.204], [-0.427, 1.904, 12.277], [0.363, 4.913, 12.304], [1.49, 7.862, 12.332], [2.518, 5.869, 13.469], [-4.588, 4.848, 13.48], [-0.6, 6.902, 13.513], [1.51, 2.89, 13.506], [-1.571, 3.863, 13.535], [1.468, 7.875, 14.868], [0.461, 4.887, 14.861], [-0.537, 1.853, 14.843], [3.484, 3.873, 14.837], [-2.572, 5.878, 14.828], [-4.579, 4.867, 16.13], [-0.555, 6.893, 16.162], [-1.555, 3.868, 16.153], [2.482, 5.872, 16.156], [1.473, 2.87, 16.142], [1.463, 7.856, 17.469], [0.468, 4.907, 17.474], [-0.548, 1.838, 17.445], [3.48, 3.865, 17.48], [-2.556, 5.895, 17.436], [-4.584, 4.827, 18.722], [-0.563, 6.92, 18.901], [-1.551, 3.867, 18.709], [2.482, 5.846, 18.896], [1.479, 2.897, 18.753]]}, "structure_relaxed_in_r2scan": {"lattice_angstrom": [[5.035, 5.035, 0.0], [-5.035, 5.035, 0.0], [-2.722, -1.123, 30.784]], "species": ["W", "W", "W", "W", "W", "Si", "Si", "Si", "Si", "Si", "Si", "C", "C", "C", "C", "C", "C", "C", "C", "C", "C", "C", "C", "C", "C", "C", "C", "C", "C", "C", "C", "C", "C", "C", "C", "C", "C", "C", "C", "C", "C", "C", "C", "C", "C", "C", "C", "C", "C", "C", "C", "C", "C", "C", "C", "C", "C", "C", "C", "C", "C", "C", "C", "C", "C", "C", "C", "C", "C", "C", "C", "C", "C", "C", "C", "C", "C", "C", "C", "C", "C", "C", "C", "C", "C", "C", "C", "C", "C", "C", "C", "C", "C", "C", "C", "C", "C", "C", "C", "C", "C", "C", "C", "C", "C", "C", "C", "C", "C", "C", "C", "C", "C", "C", "C", "C", "C", "C", "C", "C", "C", "C", "C", "C", "C", "C", "C", "C", "C", "C", "C", "C", "C", "C", "C", "C", "C", "C", "C", "C", "C", "C", "C", "C", "C", "C", "C", "C", "C", "C", "C", "C", "C", "C", "C", "C", "C", "C", "C", "C", "C", "C", "C", "C", "C", "C", "C", "Si", "C", "Si", "Si", "Si", "Si", "Si", "W", "W", "W", "W", "W", "Si", "Si", "Si", "Si", "Si", "Si", "Si", "Si", "Si", "Si", "W", "W", "W", "W", "W", "Si", "Si", "Si", "Si", "Si", "Si", "Si", "Si", "Si", "Si"], "cartesian_positions_angstrom": [[0.294, 7.016, -10.76], [-0.723, 3.962, -10.721], [2.33, 2.915, -10.747], [3.301, 5.968, -10.67], [-3.73, 5.019, -10.468], [1.297, 4.84, -9.61], [-1.521, 5.946, -9.505], [-0.817, 9.002, -9.441], [-1.26, 2.493, -8.474], [1.623, 2.212, -8.368], [0.911, 7.144, -8.31], [-3.743, 5.205, -8.094], [3.778, 5.095, -8.028], [-1.254, 5.024, -7.954], [1.224, 5.243, -7.881], [0.013, 0.064, -7.196], [-2.516, 5.006, -7.158], [2.411, 7.554, -7.188], [0.116, 2.523, -7.195], [2.528, 5.064, -7.136], [-0.026, 5.03, -7.099], [-2.098, 7.524, -7.02], [-0.422, 7.535, -7.018], [-2.562, 3.75, -6.283], [0.024, 3.755, -6.268], [0.034, 1.288, -6.271], [-0.052, 8.83, -6.248], [2.524, 6.315, -6.245], [2.57, 3.785, -6.23], [-2.449, 6.275, -6.186], [-0.078, 6.284, -6.158], [1.236, 8.802, -5.373], [1.276, 3.764, -5.364], [-1.265, 3.754, -5.372], [-1.246, 1.286, -5.363], [-3.757, 6.299, -5.358], [1.25, 6.299, -5.347], [3.779, 3.831, -5.308], [-1.266, 6.245, -5.255], [-3.779, 5.032, -4.468], [1.266, 2.517, -4.459], [1.261, 5.031, -4.46], [1.252, 7.553, -4.459], [-1.258, 2.519, -4.463], [3.779, 5.062, -4.443], [-1.26, 7.56, -4.427], [-1.261, 5.003, -4.428], [0.0, 0.0, -3.561], [0.0, 2.518, -3.561], [-2.518, 2.518, -3.561], [-2.518, 5.036, -3.561], [2.518, 2.518, -3.561], [2.518, 5.036, -3.561], [0.0, 5.036, -3.561], [0.0, 7.553, -3.561], [0.0, 1.259, -2.67], [0.0, 3.777, -2.67], [-2.518, 3.777, -2.67], [-2.518, 6.294, -2.67], [2.518, 3.777, -2.67], [2.518, 6.294, -2.67], [0.0, 6.294, -2.67], [0.0, 8.812, -2.67], [-3.777, 3.777, -1.78], [1.259, 1.259, -1.78], [-1.259, 1.259, -1.78], [-1.259, 3.777, -1.78], [-1.259, 6.294, -1.78], [3.777, 3.777, -1.78], [1.259, 3.777, -1.78], [1.259, 6.294, -1.78], [-3.777, 5.036, -0.89], [1.259, 2.518, -0.89], [-1.259, 2.518, -0.89], [-1.259, 5.036, -0.89], [-1.259, 7.553, -0.89], [3.777, 5.036, -0.89], [1.259, 5.036, -0.89], [1.259, 7.553, -0.89], [-2.518, 2.518, 0.0], [-2.518, 5.036, 0.0], [0.0, 0.0, 0.0], [0.0, 2.518, 0.0], [0.0, 5.036, 0.0], [0.0, 7.553, 0.0], [2.518, 2.518, 0.0], [2.518, 5.036, 0.0], [-2.518, 3.777, 0.89], [-2.518, 6.294, 0.89], [0.0, 1.259, 0.89], [0.0, 3.777, 0.89], [0.0, 6.294, 0.89], [0.0, 8.812, 0.89], [2.518, 3.777, 0.89], [2.518, 6.294, 0.89], [-1.259, 1.259, 1.78], [-1.259, 3.777, 1.78], [-3.777, 3.777, 1.78], [1.259, 1.259, 1.78], [1.259, 3.777, 1.78], [1.259, 6.294, 1.78], [-1.259, 6.294, 1.78], [3.777, 3.777, 1.78], [-1.259, 2.518, 2.67], [-1.259, 5.036, 2.67], [-3.777, 5.036, 2.67], [1.259, 2.518, 2.67], [1.259, 5.036, 2.67], [1.259, 7.553, 2.67], [-1.259, 7.553, 2.67], [3.777, 5.036, 2.67], [0.0, 0.0, 3.561], [0.0, 2.518, 3.561], [-2.518, 2.518, 3.561], [-2.518, 5.036, 3.561], [2.518, 2.518, 3.561], [2.518, 5.036, 3.561], [0.0, 5.036, 3.561], [0.0, 7.553, 3.561], [0.003, 6.28, 4.451], [-0.001, 3.79, 4.453], [-2.516, 3.792, 4.45], [2.517, 3.79, 4.449], [0.0, 8.826, 4.447], [-2.514, 6.28, 4.451], [2.52, 6.281, 4.452], [0.001, 1.246, 4.452], [3.772, 3.788, 5.336], [-3.775, 3.792, 5.334], [1.26, 3.787, 5.343], [1.26, 6.28, 5.342], [-1.256, 3.791, 5.344], [3.778, 6.284, 5.341], [-1.257, 6.274, 5.342], [-3.772, 6.283, 5.342], [1.262, 7.561, 6.166], [-1.266, 7.546, 6.175], [-1.256, 2.526, 6.183], [1.258, 2.52, 6.193], [3.773, 5.033, 6.275], [-3.771, 5.037, 6.281], [1.255, 5.025, 6.292], [-1.256, 5.03, 6.298], [-0.003, 7.55, 6.999], [-2.515, 2.529, 7.021], [0.003, 2.524, 7.048], [-2.522, 7.533, 7.053], [-5.037, 5.04, 7.185], [2.51, 5.03, 7.205], [-2.507, 5.031, 7.229], [-0.0, 5.032, 7.236], [0.0, 8.738, 7.975], [2.52, 6.391, 7.975], [0.001, 1.341, 8.0], [0.014, 6.398, 8.002], [-2.52, 3.691, 8.036], [2.515, 3.686, 8.057], [-2.511, 6.358, 8.071], [-0.002, 3.675, 8.094], [-1.24, 8.355, 8.752], [-1.268, 1.634, 8.793], [1.232, 8.418, 8.806], [1.268, 6.755, 8.791], [-1.22, 6.762, 8.842], [1.239, 1.649, 8.894], [-1.282, 3.313, 8.917], [1.275, 3.287, 8.897], [3.859, 5.747, 10.436], [1.05, 1.106, 10.392], [-4.12, 4.208, 10.525], [1.459, 6.232, 10.568], [1.479, 3.337, 10.785], [-0.884, 6.592, 10.705], [-1.388, 3.705, 10.883], [-2.525, 5.815, 12.217], [3.635, 3.801, 12.038], [-0.308, 1.875, 12.327], [0.507, 4.896, 12.345], [1.652, 7.895, 12.383], [2.65, 5.84, 13.49], [-4.472, 4.816, 13.531], [-0.448, 6.92, 13.519], [1.659, 2.88, 13.53], [-1.411, 3.837, 13.601], [1.601, 7.856, 14.912], [0.598, 4.877, 14.906], [-0.404, 1.834, 14.902], [3.62, 3.854, 14.881], [-2.438, 5.858, 14.885], [-4.453, 4.849, 16.169], [-0.419, 6.887, 16.187], [-1.417, 3.855, 16.187], [2.623, 5.84, 16.18], [1.618, 2.857, 16.172], [1.605, 7.847, 17.488], [0.596, 4.882, 17.502], [-0.413, 1.827, 17.468], [3.618, 3.849, 17.502], [-2.42, 5.869, 17.46], [-4.437, 4.818, 18.772], [-0.407, 6.889, 18.9], [-1.417, 3.854, 18.745], [2.595, 5.834, 18.908], [1.619, 2.886, 18.808]]}}], "notes_on_the_results": {"notes": ["at hole barriers under 0.59 eV the Fermi level is inside r²SCAN's own valence band, whose holes may hold the barrier up", "the search could add or remove atoms at the chemical potentials given, as if from a reservoir, and the interface energy includes what that gained; had the two crystals been their only source, with pure elements left over, the same cells would give 4.49 J/m², or less if those elements reacted in turn"]}, "run_times": ["structure search with the learned potential PET-MAD (204 atoms): 1,336 s on 16 vCPUs (AMD EPYC).", "r²SCAN relaxation in our DFT code (204 atoms): 669 s on 16 vCPUs (AMD EPYC).", "r²SCAN single point in our DFT code (204 atoms): 560 s on 16 vCPUs (Intel Xeon)."]}